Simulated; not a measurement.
{"material": "amorphous Be₀.₉Si₀.₁O₁.₁ on Si", "family": "amorphous insulators on silicon, germanium and other cubic channels", "design": {"channel": "Si", "host": "Be", "guest": "Si", "share": 0.1, "nitrogen": 0}, "what": "one periodic stack of amorphous Be₀.₉Si₀.₁O₁.₁ and Si(001), with two interfaces", "formula": "Be68O100Si96", "method": "A stack is periodic, with two abrupt interfaces on Si(001), and has no native oxide, interlayer, hydrogen or fixed charge. The insulator has just enough extra anions to take the electrons of the faces' cut bonds. The insulator was melted and quenched between the faces by the learned potential PET-MAD, with every mass set to 25 u, under restraints that keep the channel whole, its back bonds free of anions, the anions apart and the film unpolarised. Then r²SCAN relaxed it for up to about eight steps at one k-point, with the channel's inner planes held, and lined up the two sides by the potentials at their atoms. The insulator's edges are medians over 6 cells of the glass alone, which PET-MAD quenched and r²SCAN relaxed. They are from PBE0 with 1/ε∞ of exact exchange, in one snapshot of PET-MAD's zero-point and 300 K vibrations. The channel's edges are HSE06's at r²SCAN's lattice, with the valence edge raised as spin–orbit coupling raises r²SCAN's. The code is our DFT code, but for the channel's lattice and spin–orbit shift and the glass's ε∞, which are VASP's.", "check_against_measurements": {"summary": "This method failed its check, against internal photoemission from one group on 12 channels and photoemission from seven groups on silicon. Between channels, a change in the insulator's conduction edge over the channel's valence edge was 0.68 eV off (root mean square), where 0.5 was allowed and predicting no change gives 0.70. A change of insulator was 0.69 eV off for electrons, against 0.64, and 0.87 for holes, against 0.92. Without silica, both were about twice as far off as predicting no change. Against internal photoemission, the conduction edges of insulators other than silica lay 0.5 eV too low on silicon, on average, and 0.5 eV too high on germanium. Barriers for holes were 0.7 eV too high on average, and Al₂O₃'s and HfO₂'s on silicon 0.9 to 2.3 eV too high. Nine of the alloy channels weren't compared, SiGe among them. The channel's gap, which the barrier for electrons subtracts, is unchecked, as are the density, the permittivity and the bonds.", "properties": {}}, "caveats": ["The potential feels no long-range field, and it sets where the ions near the interface end up, and so the interface's dipole. Melting eight pairs again in r²SCAN moved their mean barriers by up to 0.7 eV, and the standard errors leave that out.", "A stack has a gap if r²SCAN gives it over 0.3 eV at its one k-point. The others are averaged in, and the mean is unsound if they are the majority.", "By our own rule, a cell is partly crystallised if its cations' strongest Bragg peak is over half a perfect crystal's. Glassy ones have 0.15 to 0.4 of it, and some lie between.", "The hybrid's gaps of these glasses can miss those of real films by about 2 eV either way. Silica's is 9.9 eV against a measured 8.9 (Afanas'ev and Stesmans, 2000)."], "this_stack": {"electron_barrier_ev": 2.405, "hole_barrier_ev": 4.961, "r2scan_gap_at_one_k_point_ev": 1.239}, "mean_of_all_stacks": {"electron_barrier_ev": 2.328, "hole_barrier_ev": 5.038, "percent_with_a_gap": 100.0}, "partly_crystallised": false, "strongest_bragg_peak_of_the_cations": 0.156, "mean_atom_of_the_channel_faces": {"bonds_to_insulator_anions": 2.0, "bonds_to_insulator_cations": 0.062, "bonds_along_the_face": 0.0, "share_with_under_four_bonds": 0.0}, "largest_force_left_ev_angstrom": 0.1, "quench_ps": 15.0, "structure_from_learned_potential": {"lattice_angstrom": [[10.88, 0.0, 0.0], [0.0, 10.88, 0.0], [0.0, 0.0, 29.373]], "sites_fractional": [["Si", 0.0033, 0.0076, 0.4627], ["Si", 0.2132, 0.2195, 0.4621], ["Si", 0.0426, 0.5004, 0.4666], ["Si", 0.2535, 0.7157, 0.4637], ["Si", 0.5088, 0.0055, 0.4659], ["Si", 0.7266, 0.2035, 0.4661], ["Si", 0.5489, 0.5174, 0.4652], ["Si", 0.7531, 0.7244, 0.4614], ["Si", 0.1278, 0.3667, 0.4134], ["Si", 0.3731, 0.1206, 0.4201], ["Si", 0.1278, 0.8626, 0.4225], ["Si", 0.3919, 0.613, 0.4176], ["Si", 0.637, 0.3643, 0.4201], ["Si", 0.8686, 0.114, 0.4142], ["Si", 0.6292, 0.8693, 0.4195], ["Si", 0.8903, 0.6089, 0.4189], ["Si", 0.9936, 0.2472, 0.3698], ["Si", 0.2474, 0.9954, 0.3731], ["Si", 0.0013, 0.7471, 0.3723], ["Si", 0.2547, 0.4978, 0.3706], ["Si", 0.4976, 0.2504, 0.3731], ["Si", 0.7448, 0.9924, 0.3692], ["Si", 0.5025, 0.7501, 0.3713], ["Si", 0.7549, 0.4943, 0.372], ["Si", 0.125, 0.125, 0.3241], ["Si", 0.375, 0.375, 0.3241], ["Si", 0.125, 0.625, 0.3241], ["Si", 0.375, 0.875, 0.3241], ["Si", 0.625, 0.125, 0.3241], ["Si", 0.875, 0.375, 0.3241], ["Si", 0.625, 0.625, 0.3241], ["Si", 0.875, 0.875, 0.3241], ["Si", 0.0, 0.0, 0.2778], ["Si", 0.25, 0.25, 0.2778], ["Si", 0.0, 0.5, 0.2778], ["Si", 0.25, 0.75, 0.2778], ["Si", 0.5, 0.0, 0.2778], ["Si", 0.75, 0.25, 0.2778], ["Si", 0.5, 0.5, 0.2778], ["Si", 0.75, 0.75, 0.2778], ["Si", 0.125, 0.375, 0.2315], ["Si", 0.375, 0.125, 0.2315], ["Si", 0.125, 0.875, 0.2315], ["Si", 0.375, 0.625, 0.2315], ["Si", 0.625, 0.375, 0.2315], ["Si", 0.875, 0.125, 0.2315], ["Si", 0.625, 0.875, 0.2315], ["Si", 0.875, 0.625, 0.2315], ["Si", 0.0, 0.25, 0.1852], ["Si", 0.25, 0.0, 0.1852], ["Si", 0.0, 0.75, 0.1852], ["Si", 0.25, 0.5, 0.1852], ["Si", 0.5, 0.25, 0.1852], ["Si", 0.75, 0.0, 0.1852], ["Si", 0.5, 0.75, 0.1852], ["Si", 0.75, 0.5, 0.1852], ["Si", 0.125, 0.125, 0.1389], ["Si", 0.375, 0.375, 0.1389], ["Si", 0.125, 0.625, 0.1389], ["Si", 0.375, 0.875, 0.1389], ["Si", 0.625, 0.125, 0.1389], ["Si", 0.875, 0.375, 0.1389], ["Si", 0.625, 0.625, 0.1389], ["Si", 0.875, 0.875, 0.1389], ["Si", 0.9958, 0.0063, 0.0918], ["Si", 0.2477, 0.2513, 0.0945], ["Si", 0.9907, 0.5124, 0.0918], ["Si", 0.2508, 0.7467, 0.0916], ["Si", 0.4974, 0.0079, 0.0932], ["Si", 0.7504, 0.2477, 0.0911], ["Si", 0.5041, 0.4984, 0.0913], ["Si", 0.7473, 0.7574, 0.0936], ["Si", 0.1307, 0.3906, 0.0529], ["Si", 0.3688, 0.1283, 0.0463], ["Si", 0.1188, 0.876, 0.0482], ["Si", 0.3869, 0.6297, 0.0446], ["Si", 0.626, 0.3671, 0.0434], ["Si", 0.8768, 0.1334, 0.0414], ["Si", 0.6308, 0.891, 0.049], ["Si", 0.8677, 0.6452, 0.0432], ["Si", 0.0315, 0.2567, 0.0055], ["Si", 0.2682, 0.9728, 0.0044], ["Si", 0.978, 0.7923, 0.9951], ["Si", 0.2672, 0.4897, 0.0031], ["Si", 0.4634, 0.2727, 0.9978], ["Si", 0.7596, 0.9928, 0.9956], ["Si", 0.4958, 0.785, 0.0026], ["Si", 0.7395, 0.5128, 0.0009], ["Si", 0.9632, 0.3741, 0.6555], ["O", 0.6896, 0.0408, 0.9476], ["O", 0.5146, 0.4513, 0.5133], ["Si", 0.6966, 0.3083, 0.8796], ["Be", 0.9737, 0.9097, 0.7698], ["O", 0.394, 0.7084, 0.6451], ["O", 0.8973, 0.8822, 0.7278], ["O", 0.8574, 0.4962, 0.9658], ["Be", 0.3445, 0.4051, 0.7088], ["Be", 0.9488, 0.7487, 0.5411], ["Be", 0.3389, 0.5879, 0.6106], ["O", 0.3257, 0.9378, 0.8224], ["Be", 0.7846, 0.7424, 0.8779], ["O", 0.924, 0.4218, 0.7871], ["Be", 0.3746, 0.8959, 0.7671], ["O", 0.6538, 0.7335, 0.6294], ["O", 0.0118, 0.4339, 0.5139], ["Be", 0.0802, 0.3295, 0.5402], ["O", 0.8395, 0.7799, 0.5024], ["Be", 0.0033, 0.6694, 0.7784], ["Be", 0.4249, 0.1518, 0.7407], ["O", 0.7797, 0.2905, 0.8347], ["Be", 0.1906, 0.9711, 0.8384], ["Be", 0.9786, 0.5858, 0.8755], ["O", 0.0439, 0.2293, 0.7468], ["Be", 0.8339, 0.7517, 0.7214], ["Be", 0.5169, 0.2408, 0.6844], ["O", 0.8858, 0.9715, 0.6429], ["O", 0.9251, 0.4505, 0.8808], ["Be", 0.6161, 0.8887, 0.5954], ["O", 0.8782, 0.6443, 0.7564], ["Be", 0.0778, 0.1975, 0.6041], ["Be", 0.8282, 0.5154, 0.7661], ["O", 0.2251, 0.3692, 0.8203], ["Be", 0.1797, 0.4477, 0.7793], ["Be", 0.1921, 0.6496, 0.5382], ["Be", 0.6492, 0.8284, 0.6694], ["Be", 0.9168, 0.3494, 0.834], ["O", 0.2977, 0.5019, 0.6561], ["Be", 0.5713, 0.0357, 0.7723], ["O", 0.3638, 0.3811, 0.9863], ["O", 0.5353, 0.6609, 0.7786], ["Be", 0.374, 0.2017, 0.9038], ["O", 0.5547, 0.1041, 0.7147], ["Be", 0.3743, 0.8549, 0.624], ["Be", 0.1776, 0.4595, 0.611], ["O", 0.0258, 0.2374, 0.6555], ["Si", 0.3807, 0.702, 0.8879], ["Be", 0.9161, 0.832, 0.6278], ["O", 0.4498, 0.058, 0.8872], ["O", 0.7824, 0.297, 0.9247], ["O", 0.4865, 0.8293, 0.5838], ["Si", 0.5929, 0.5519, 0.9126], ["O", 0.6464, 0.6267, 0.4796], ["O", 0.2263, 0.1964, 0.9023], ["O", 0.3247, 0.0306, 0.7426], ["O", 0.1537, 0.6033, 0.4811], ["Be", 0.1381, 0.8187, 0.5882], ["O", 0.8805, 0.8041, 0.5795], ["Be", 0.6478, 0.2431, 0.6244], ["Be", 0.8193, 0.8914, 0.5429], ["Be", 0.0353, 0.7246, 0.6718], ["O", 0.8846, 0.3861, 0.7029], ["Be", 0.169, 0.2448, 0.8469], ["Be", 0.4884, 0.1679, 0.8463], ["O", 0.1419, 0.1609, 0.9895], ["O", 0.6143, 0.4276, 0.8839], ["O", 0.8112, 0.1024, 0.7156], ["Be", 0.5648, 0.1069, 0.9211], ["O", 0.1133, 0.0579, 0.6039], ["O", 0.4814, 0.2053, 0.9479], ["Be", 0.8525, 0.2563, 0.5834], ["O", 0.1608, 0.326, 0.5888], ["O", 0.2691, 0.749, 0.9188], ["Be", 0.7288, 0.4208, 0.6985], ["Be", 0.74, 0.1353, 0.8362], ["O", 0.3175, 0.7593, 0.7576], ["O", 0.2266, 0.5677, 0.5797], ["O", 0.611, 0.1123, 0.4794], ["O", 0.6877, 0.478, 0.7493], ["Be", 0.9542, 0.1296, 0.8747], ["O", 0.3221, 0.1328, 0.5737], ["O", 0.5663, 0.7727, 0.9557], ["O", 0.1149, 0.8899, 0.8706], ["O", 0.0706, 0.8297, 0.6362], ["O", 0.4477, 0.5828, 0.9087], ["O", 0.1861, 0.5463, 0.9639], ["O", 0.6852, 0.7755, 0.7162], ["O", 0.8302, 0.0725, 0.8688], ["Be", 0.3164, 0.0704, 0.7954], ["Be", 0.1923, 0.606, 0.8377], ["O", 0.0148, 0.2353, 0.8424], ["Be", 0.955, 0.3376, 0.747], ["Be", 0.1574, 0.6482, 0.9306], ["Be", 0.5102, 0.0332, 0.6631], ["O", 0.4774, 0.8125, 0.8763], ["Be", 0.3924, 0.5973, 0.6783], ["O", 0.3754, 0.9692, 0.6596], ["Be", 0.7659, 0.9905, 0.9026], ["Be", 0.1964, 0.6899, 0.7495], ["O", 0.521, 0.8987, 0.7686], ["O", 0.3996, 0.2727, 0.7111], ["O", 0.4593, 0.5166, 0.7137], ["Be", 0.269, 0.0091, 0.6942], ["Be", 0.0211, 0.8028, 0.8475], ["O", 0.3089, 0.7341, 0.5153], ["Be", 0.4226, 0.9387, 0.8622], ["O", 0.9544, 0.0394, 0.7879], ["O", 0.6247, 0.5354, 0.9659], ["Be", 0.0693, 0.1648, 0.7007], ["O", 0.1282, 0.6641, 0.7043], ["O", 0.0607, 0.7636, 0.9492], ["O", 0.7151, 0.958, 0.5683], ["O", 0.7253, 0.8648, 0.8895], ["O", 0.8032, 0.2262, 0.5126], ["Be", 0.0478, 0.149, 0.7934], ["O", 0.0133, 0.0844, 0.9176], ["O", 0.1265, 0.036, 0.6901], ["O", 0.2688, 0.8823, 0.5841], ["O", 0.0373, 0.802, 0.794], ["O", 0.2155, 0.4398, 0.7296], ["Be", 0.8243, 0.0616, 0.7664], ["O", 0.8696, 0.3829, 0.6114], ["O", 0.0072, 0.3177, 0.9547], ["O", 0.7255, 0.5198, 0.6588], ["O", 0.762, 0.1712, 0.609], ["O", 0.8857, 0.7166, 0.6661], ["O", 0.9268, 0.0018, 0.5122], ["Si", 0.5105, 0.4342, 0.5678], ["Be", 0.0624, 0.9823, 0.6444], ["Be", 0.7405, 0.4413, 0.6174], ["Be", 0.3974, 0.6913, 0.7929], ["O", 0.6227, 0.1779, 0.8735], ["O", 0.2169, 0.2886, 0.5113], ["O", 0.4796, 0.5654, 0.5912], ["O", 0.1852, 0.1093, 0.8164], ["Be", 0.2413, 0.0261, 0.5874], ["O", 0.1164, 0.6035, 0.88], ["Be", 0.7585, 0.6541, 0.6516], ["Be", 0.8632, 0.9855, 0.6941], ["Be", 0.1606, 0.8534, 0.9205], ["O", 0.3283, 0.6544, 0.8379], ["O", 0.8673, 0.8911, 0.9806], ["Be", 0.3712, 0.3681, 0.8263], ["Si", 0.8976, 0.3904, 0.9308], ["O", 0.3793, 0.8774, 0.9957], ["O", 0.6352, 0.3755, 0.5916], ["O", 0.2156, 0.9804, 0.9485], ["Be", 0.3836, 0.8488, 0.5417], ["Si", 0.5427, 0.5153, 0.7608], ["Be", 0.5194, 0.7011, 0.6101], ["Si", 0.1439, 0.1136, 0.9366], ["O", 0.6256, 0.9553, 0.647], ["Be", 0.6082, 0.794, 0.9062], ["O", 0.9154, 0.7091, 0.8634], ["O", 0.086, 0.743, 0.548], ["Be", 0.7655, 0.0273, 0.6127], ["Be", 0.168, 0.5243, 0.689], ["O", 0.6731, 0.6562, 0.8881], ["O", 0.4353, 0.9398, 0.5055], ["O", 0.7008, 0.0708, 0.7916], ["O", 0.466, 0.4354, 0.7959], ["Be", 0.9095, 0.1397, 0.5262], ["Be", 0.5899, 0.7827, 0.7548], ["Be", 0.425, 0.1979, 0.5965], ["O", 0.069, 0.4782, 0.6506], ["O", 0.4594, 0.1299, 0.7949], ["Be", 0.6898, 0.1638, 0.7072], ["O", 0.5174, 0.1734, 0.6343], ["O", 0.6588, 0.2921, 0.6829], ["O", 0.9807, 0.2179, 0.5617], ["O", 0.108, 0.1137, 0.4725], ["Be", 0.2766, 0.2695, 0.5598], ["O", 0.4069, 0.3321, 0.5778], ["O", 0.1351, 0.5935, 0.7885], ["O", 0.4123, 0.2784, 0.8625]]}, "structure_after_r2scan": {"lattice_angstrom": [[10.88, 0.0, 0.0], [0.0, 10.88, 0.0], [0.0, 0.0, 29.373]], "sites_fractional": [["Si", 0.0109, 0.0105, 0.4591], ["Si", 0.2162, 0.2251, 0.4595], ["Si", 0.0366, 0.5013, 0.4652], ["Si", 0.248, 0.7145, 0.4623], ["Si", 0.5068, 0.0052, 0.4653], ["Si", 0.7243, 0.2018, 0.4665], ["Si", 0.5417, 0.516, 0.4635], ["Si", 0.7429, 0.7232, 0.4594], ["Si", 0.126, 0.3701, 0.4123], ["Si", 0.3756, 0.1231, 0.4193], ["Si", 0.1286, 0.8616, 0.4205], ["Si", 0.3885, 0.6134, 0.417], ["Si", 0.636, 0.3636, 0.4204], ["Si", 0.8687, 0.1159, 0.414], ["Si", 0.6256, 0.8702, 0.4189], ["Si", 0.8869, 0.6115, 0.4188], ["Si", 0.9931, 0.2476, 0.3692], ["Si", 0.2488, 0.9967, 0.3725], ["Si", 0.0004, 0.7465, 0.3714], ["Si", 0.2535, 0.4988, 0.3696], ["Si", 0.4992, 0.25, 0.3722], ["Si", 0.7445, 0.993, 0.3692], ["Si", 0.5012, 0.7498, 0.3706], ["Si", 0.7537, 0.494, 0.3718], ["Si", 0.125, 0.125, 0.3241], ["Si", 0.375, 0.375, 0.3241], ["Si", 0.125, 0.625, 0.3241], ["Si", 0.375, 0.875, 0.3241], ["Si", 0.625, 0.125, 0.3241], ["Si", 0.875, 0.375, 0.3241], ["Si", 0.625, 0.625, 0.3241], ["Si", 0.875, 0.875, 0.3241], ["Si", 0.0, 0.0, 0.2778], ["Si", 0.25, 0.25, 0.2778], ["Si", 0.0, 0.5, 0.2778], ["Si", 0.25, 0.75, 0.2778], ["Si", 0.5, 0.0, 0.2778], ["Si", 0.75, 0.25, 0.2778], ["Si", 0.5, 0.5, 0.2778], ["Si", 0.75, 0.75, 0.2778], ["Si", 0.125, 0.375, 0.2315], ["Si", 0.375, 0.125, 0.2315], ["Si", 0.125, 0.875, 0.2315], ["Si", 0.375, 0.625, 0.2315], ["Si", 0.625, 0.375, 0.2315], ["Si", 0.875, 0.125, 0.2315], ["Si", 0.625, 0.875, 0.2315], ["Si", 0.875, 0.625, 0.2315], ["Si", 0.0, 0.25, 0.1852], ["Si", 0.25, 0.0, 0.1852], ["Si", 0.0, 0.75, 0.1852], ["Si", 0.25, 0.5, 0.1852], ["Si", 0.5, 0.25, 0.1852], ["Si", 0.75, 0.0, 0.1852], ["Si", 0.5, 0.75, 0.1852], ["Si", 0.75, 0.5, 0.1852], ["Si", 0.125, 0.125, 0.1389], ["Si", 0.375, 0.375, 0.1389], ["Si", 0.125, 0.625, 0.1389], ["Si", 0.375, 0.875, 0.1389], ["Si", 0.625, 0.125, 0.1389], ["Si", 0.875, 0.375, 0.1389], ["Si", 0.625, 0.625, 0.1389], ["Si", 0.875, 0.875, 0.1389], ["Si", 0.9936, 0.0077, 0.0916], ["Si", 0.2454, 0.2528, 0.0946], ["Si", 0.9889, 0.5133, 0.0921], ["Si", 0.2495, 0.7476, 0.0912], ["Si", 0.4955, 0.0088, 0.0928], ["Si", 0.7479, 0.249, 0.091], ["Si", 0.5019, 0.4999, 0.0907], ["Si", 0.7454, 0.759, 0.0932], ["Si", 0.128, 0.3925, 0.0528], ["Si", 0.3633, 0.1278, 0.046], ["Si", 0.1145, 0.8756, 0.0477], ["Si", 0.3842, 0.6309, 0.0432], ["Si", 0.6216, 0.3659, 0.0425], ["Si", 0.8719, 0.1339, 0.0407], ["Si", 0.6261, 0.8905, 0.0479], ["Si", 0.8648, 0.6445, 0.0428], ["Si", 0.0255, 0.2602, 0.0059], ["Si", 0.262, 0.9727, 0.0036], ["Si", 0.9718, 0.7929, 0.9951], ["Si", 0.2636, 0.4904, 0.0025], ["Si", 0.456, 0.2713, 0.9974], ["Si", 0.7547, 0.9924, 0.9947], ["Si", 0.49, 0.7875, 0.0009], ["Si", 0.7321, 0.5153, 0.0009], ["Si", 0.9474, 0.3708, 0.6519], ["O", 0.6818, 0.0373, 0.9464], ["O", 0.5034, 0.452, 0.5121], ["Si", 0.6863, 0.3077, 0.8805], ["Be", 0.9611, 0.9099, 0.7677], ["O", 0.3766, 0.707, 0.6443], ["O", 0.8844, 0.8797, 0.726], ["O", 0.8403, 0.5023, 0.9613], ["Be", 0.3278, 0.4049, 0.706], ["Be", 0.9352, 0.7513, 0.5396], ["Be", 0.3237, 0.5856, 0.6098], ["O", 0.3113, 0.9359, 0.821], ["Be", 0.7733, 0.7398, 0.8759], ["O", 0.9087, 0.4193, 0.7847], ["Be", 0.3587, 0.8945, 0.7665], ["O", 0.6359, 0.7262, 0.631], ["O", 0.0031, 0.4347, 0.5126], ["Be", 0.0726, 0.3289, 0.5374], ["O", 0.8168, 0.7776, 0.5045], ["Be", 0.987, 0.6688, 0.78], ["Be", 0.4082, 0.154, 0.7395], ["O", 0.7653, 0.2932, 0.8343], ["Be", 0.1775, 0.9713, 0.8378], ["Be", 0.9676, 0.5845, 0.8752], ["O", 0.0296, 0.2279, 0.7449], ["Be", 0.8191, 0.7491, 0.7215], ["Be", 0.5026, 0.2395, 0.6818], ["O", 0.8693, 0.9647, 0.6403], ["O", 0.9158, 0.4487, 0.8793], ["Be", 0.5911, 0.8937, 0.599], ["O", 0.8633, 0.6439, 0.7571], ["Be", 0.0648, 0.1951, 0.602], ["Be", 0.8131, 0.5143, 0.7647], ["O", 0.2132, 0.3686, 0.8189], ["Be", 0.1649, 0.4466, 0.778], ["Be", 0.1789, 0.6527, 0.5366], ["Be", 0.6277, 0.82, 0.6709], ["Be", 0.9028, 0.3495, 0.8324], ["O", 0.2836, 0.5001, 0.6555], ["Be", 0.5551, 0.0371, 0.7715], ["O", 0.3576, 0.3801, 0.9841], ["O", 0.5212, 0.6591, 0.7784], ["Be", 0.3579, 0.2312, 0.9071], ["O", 0.5371, 0.1039, 0.7142], ["Be", 0.3563, 0.8531, 0.6234], ["Be", 0.1593, 0.4599, 0.6083], ["O", 0.0123, 0.2352, 0.6533], ["Si", 0.3696, 0.698, 0.8866], ["Be", 0.8994, 0.8219, 0.6279], ["O", 0.4508, 0.0459, 0.8833], ["O", 0.7775, 0.2925, 0.9239], ["O", 0.4707, 0.8269, 0.5837], ["Si", 0.5827, 0.5535, 0.9147], ["O", 0.6381, 0.6257, 0.4788], ["O", 0.2152, 0.2028, 0.9019], ["O", 0.3077, 0.0308, 0.7419], ["O", 0.1475, 0.6038, 0.4808], ["Be", 0.1241, 0.8185, 0.587], ["O", 0.8582, 0.7746, 0.5817], ["Be", 0.6363, 0.2368, 0.6211], ["Be", 0.7718, 0.8436, 0.55], ["Be", 0.0204, 0.7204, 0.6714], ["O", 0.8706, 0.3823, 0.7], ["Be", 0.1552, 0.246, 0.8456], ["Be", 0.4734, 0.1631, 0.8473], ["O", 0.135, 0.1654, 0.9886], ["O", 0.604, 0.4253, 0.8883], ["O", 0.7937, 0.0973, 0.7134], ["Be", 0.5508, 0.1018, 0.9194], ["O", 0.0979, 0.0543, 0.603], ["O", 0.4668, 0.2031, 0.9463], ["Be", 0.8359, 0.2548, 0.5728], ["O", 0.1498, 0.3265, 0.5874], ["O", 0.259, 0.7505, 0.9166], ["Be", 0.7154, 0.4169, 0.696], ["Be", 0.7254, 0.1366, 0.8357], ["O", 0.3026, 0.7569, 0.7574], ["O", 0.2108, 0.5706, 0.579], ["O", 0.6105, 0.1098, 0.4805], ["O", 0.6742, 0.4774, 0.7468], ["Be", 0.9416, 0.131, 0.8737], ["O", 0.3065, 0.1321, 0.5735], ["O", 0.5565, 0.7765, 0.9529], ["O", 0.1008, 0.8915, 0.87], ["O", 0.0533, 0.8252, 0.6349], ["O", 0.4375, 0.5822, 0.9092], ["O", 0.1825, 0.547, 0.9631], ["O", 0.6707, 0.7726, 0.7174], ["O", 0.8182, 0.0724, 0.8672], ["Be", 0.3023, 0.0702, 0.7946], ["Be", 0.1794, 0.6003, 0.8376], ["O", 0.0012, 0.2354, 0.8404], ["Be", 0.9411, 0.3365, 0.7444], ["Be", 0.1482, 0.6484, 0.9304], ["Be", 0.4887, 0.0291, 0.6644], ["O", 0.4681, 0.8039, 0.8719], ["Be", 0.376, 0.5975, 0.6777], ["O", 0.354, 0.9678, 0.6593], ["Be", 0.7547, 0.9885, 0.901], ["Be", 0.18, 0.6889, 0.7493], ["O", 0.5056, 0.8989, 0.7683], ["O", 0.3845, 0.2728, 0.7081], ["O", 0.4456, 0.5177, 0.7123], ["Be", 0.2497, 0.007, 0.694], ["Be", 0.0084, 0.8047, 0.8464], ["O", 0.2988, 0.7367, 0.5146], ["Be", 0.4155, 0.9314, 0.8587], ["O", 0.9391, 0.0391, 0.7858], ["O", 0.612, 0.5432, 0.9684], ["Be", 0.0529, 0.1634, 0.6987], ["O", 0.1144, 0.6617, 0.7034], ["O", 0.0525, 0.763, 0.9487], ["O", 0.6974, 0.9456, 0.5706], ["O", 0.7142, 0.8634, 0.8856], ["O", 0.7977, 0.2237, 0.515], ["Be", 0.033, 0.1486, 0.7918], ["O", 0.0036, 0.0914, 0.9167], ["O", 0.1072, 0.0324, 0.6894], ["O", 0.2537, 0.8817, 0.5836], ["O", 0.0253, 0.8031, 0.7926], ["O", 0.2003, 0.4394, 0.7284], ["Be", 0.8088, 0.0619, 0.7649], ["O", 0.8567, 0.3788, 0.6069], ["O", 0.9977, 0.3263, 0.9562], ["O", 0.7144, 0.514, 0.6559], ["O", 0.7513, 0.1674, 0.6042], ["O", 0.8705, 0.7118, 0.667], ["O", 0.9411, 0.0045, 0.5082], ["Si", 0.4975, 0.4329, 0.5661], ["Be", 0.0484, 0.9782, 0.6433], ["Be", 0.7293, 0.4379, 0.6139], ["Be", 0.3832, 0.6885, 0.7926], ["O", 0.6116, 0.1792, 0.8731], ["O", 0.2106, 0.2907, 0.5099], ["O", 0.4646, 0.5627, 0.5905], ["O", 0.1715, 0.1089, 0.8158], ["Be", 0.226, 0.0245, 0.5862], ["O", 0.1049, 0.6016, 0.8801], ["Be", 0.7449, 0.6488, 0.6503], ["Be", 0.8466, 0.9809, 0.692], ["Be", 0.15, 0.8543, 0.9197], ["O", 0.3158, 0.6464, 0.8371], ["O", 0.8618, 0.8909, 0.9787], ["Be", 0.3603, 0.3668, 0.8246], ["Si", 0.8877, 0.3916, 0.93], ["O", 0.3738, 0.8803, 0.9928], ["O", 0.6221, 0.3721, 0.5895], ["O", 0.2045, 0.9823, 0.9477], ["Be", 0.3747, 0.8486, 0.5397], ["Si", 0.5296, 0.5147, 0.7592], ["Be", 0.5037, 0.698, 0.6099], ["Si", 0.1348, 0.1166, 0.9362], ["O", 0.5963, 0.9446, 0.6501], ["Be", 0.5971, 0.7932, 0.9034], ["O", 0.9046, 0.7069, 0.8611], ["O", 0.0718, 0.7478, 0.5462], ["Be", 0.7672, 0.0271, 0.6069], ["Be", 0.1521, 0.5222, 0.6875], ["O", 0.6641, 0.653, 0.8878], ["O", 0.4327, 0.9411, 0.5056], ["O", 0.6855, 0.0744, 0.7903], ["O", 0.4552, 0.4319, 0.7939], ["Be", 0.9122, 0.1343, 0.5232], ["Be", 0.576, 0.782, 0.7559], ["Be", 0.4112, 0.1958, 0.5954], ["O", 0.053, 0.4768, 0.6485], ["O", 0.4425, 0.1319, 0.7941], ["Be", 0.673, 0.161, 0.7059], ["O", 0.5048, 0.169, 0.6325], ["O", 0.6448, 0.2881, 0.681], ["O", 0.9759, 0.2166, 0.5589], ["O", 0.1189, 0.113, 0.4672], ["Be", 0.2649, 0.27, 0.5586], ["O", 0.3951, 0.3301, 0.5766], ["O", 0.1189, 0.5918, 0.7885], ["O", 0.4018, 0.2803, 0.862]]}, "definitions": "The barrier for holes is the channel's valence edge less the insulator's, and that for electrons is the insulator's conduction edge less the channel's. By our own rule, the glass's valence edge passes over one filled level for every 20 anions, which in oxides usually puts it 0.2 to 0.7 eV under the highest, and with nitrogen can put it further. Its conduction edge passes over up to as many empty levels that are spread over fewer than ten atoms.", "run_times": ["r²SCAN and HSE06 on the channel's crystal in our DFT code (8 atoms): 26 s on 16 vCPUs (Intel Xeon).", "melt, quench and vibrations of the glass with PET-MAD, 6 runs (145 atoms): 2,583 to 5,007 s each on 4 vCPUs (AMD EPYC).", "r²SCAN relaxation of the glass in our DFT code, 6 runs (145 atoms): 66 to 202 s each on 16 vCPUs (AMD EPYC).", "levels of the glass in our DFT code, once with HSE06 and twice with dielectric-dependent PBE0, 6 runs (145 atoms): 202 to 421 s each on 16 vCPUs (AMD EPYC, Intel Xeon).", "melt and quench of the insulator on the channel with PET-MAD, 10 runs (264 atoms): 854 to 2,635 s each on 16 vCPUs (AMD EPYC, Intel Xeon).", "r²SCAN relaxation of the stack in our DFT code, 10 runs (264 atoms): 91 to 209 s each on 16 vCPUs (AMD EPYC, Intel Xeon)."]}